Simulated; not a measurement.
{"formula": "LaNiPdAl", "space_group": "P6_3mc", "property": "relaxed structure and formation energy", "method": {"name": "r²SCAN", "program": "dft", "known_error": "On alloys and other crystals with few anions or none in our tests, it missed measured formation enthalpies by 0.05 eV per atom and volumes by 1.5% on average. Its competing phases and elements may have used any of our builds. Put on one zero, their energies agreed within 0.13 meV per atom in nine of ten, but about one magnetic run in fifty ended in another state."}, "notes": ["A learned potential took the relaxation's first steps, and DFT finished it. No distortion of lower symmetry was looked for, except any that an order of spins or orbitals brings, so the crystal may be unstable against one.", "The hull is built from a list of measured and predicted phases of these elements, in the same method. Most of those were relaxed by a learned potential and then loosely by DFT, which in a few left the potential's cell as it was.", "In our tests the cohesive energies of 22 transition metals missed by 0.4 eV per atom on average, and a compound carries its elements' errors in proportion.", "The states at the Fermi level are averaged over about 0.1 eV.", "Our list of phases has no other structure of this formula, so none was compared."], "values": {"formation_energy_eV_per_atom": -0.675, "energy_above_hull_meV_per_atom": 85, "cohesive_energy_eV_per_atom": 4.74, "band_gap_eV": 0.0, "states_at_fermi_level_per_eV_per_atom": 0.6, "unenhanced_sommerfeld_coefficient_mJ_per_K2_per_mol_of_atoms": 1.42, "density_g_per_cm3": 6.96, "volume_Å3_per_atom": 19.74, "magnetic_order": "none", "dimensions_of_bonding": 3, "is_polar": true, "nearest_neighbours_Å": {"Ni–Al": 2.52, "Pd–Al": 2.56, "La–Ni": 2.98}, "neighbours": {"La": "4 Ni (1 at 2.98 and 3 at 3.16 Å), 4 Pd (1 at 3.01 and 3 at 3.14 Å) and 6 Al (3 at 3.44 and 3 at 3.57 Å)", "Ni": "3 Al at 2.52 Å, 3 Pd at 2.70 Å and 4 La (1 at 2.98 and 3 at 3.16 Å)", "Pd": "3 Al at 2.56 Å, 3 Ni at 2.70 Å and 4 La (1 at 3.01 and 3 at 3.14 Å)", "Al": "3 Ni at 2.52 Å, 3 Pd at 2.56 Å and 6 La (3 at 3.44 and 3 at 3.57 Å) [distorted icosahedron]"}, "lowest_mixture_of_other_formulas": [{"formula": "NiAl", "space_group": "Pm-3m", "share_of_atoms": 0.5, "formation_energy_eV_per_atom": -0.676, "structure_is_from": "the Materials Project"}, {"formula": "LaPd", "space_group": "Cmcm", "share_of_atoms": 0.5, "formation_energy_eV_per_atom": -0.844, "structure_is_from": "the Materials Project"}], "energy_above_that_mixture_meV_per_atom": 85}, "structure": {"cell": {"a": 4.297, "c": 9.879}, "sites": [["La", "2b", "1/3", "2/3", 0], ["Ni", "2b", "1/3", "2/3", 0.302], ["Pd", "2b", "1/3", "2/3", 0.6949], ["Al", "2a", 0, 0, 0.2592]], "relaxed_in": "r²SCAN", "before_relaxation": {"source": "a calculated one from the Open Quantum Materials Database", "space_group": "P6_3mc", "cell": {"a": 4.327, "c": 9.765}, "sites": [["La", "2b", "1/3", "2/3", 0], ["Ni", "2b", "1/3", "2/3", 0.3088], ["Pd", "2b", "1/3", "2/3", 0.6912], ["Al", "2a", 0, 0, 0.26]]}}, "notes_on_the_results": {"notes": ["The formation energy is relative to double hcp La, ferromagnetic fcc Ni, fcc Pd (ferromagnetic in r²SCAN, unlike the real metal; the moments lower that metal by about 10 meV per Pd atom) and fcc Al.", "No lower state came from starting with parallel or opposed spins."]}, "run_times": {"relaxation_and_ground_state": ["The learned potential PET-OMat, first guess at the structure, which DFT may not use (8 atoms): 6 s on 4 vCPUs (AMD EPYC).", "r²SCAN single point, 12 runs (8 atoms): from 11 s (256 k-points, light settings) to 49 s (256 k-points, spin-polarised, light settings) on 4 vCPUs, summing to 5.1 min.", "r²SCAN single point, 3 runs (16 atoms, 128 k-points, spin-polarised, light settings): 17 to 42 s each on 16 vCPUs (Intel Xeon), summing to 93 s.", "r²SCAN relaxation (8 atoms, 324 k-points, 5 steps): 16 s on 4 vCPUs (AMD EPYC).", "r²SCAN single point with band energies (8 atoms, 324 k-points, bands at 128 k-points): 33 s on 4 vCPUs (Intel Xeon).", "Together these used 49 vCPU-minutes."]}}